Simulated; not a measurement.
{"material": "amorphous Ta₀.₉La₀.₁O₁.₇₅N₀.₄₄ on 4H-SiC", "family": "amorphous insulators on GaN and silicon carbide", "design": {"channel": "4H-SiC", "host": "Ta", "guest": "La", "share": 0.1, "nitrogen": 0.2}, "what": "one periodic stack of amorphous Ta₀.₉La₀.₁O₁.₇₅N₀.₄₄ and 4H-SiC(0001), with two interfaces", "formula": "La3Ta26C120H24N15O59Si120", "method": "Quenched from the melt with the learned potential PET-MAD, and partly relaxed in r²SCAN with the channel's inner planes held. The barriers use this stack's line-up, HSE06 edges for the channel, and dielectric-dependent PBE0 edges for the vibrating glass. The channel is two mirrored halves, whose backs are capped with hydrogen and face each other across a gap.", "check_against_measurements": {"summary": "Barriers for holes were compared with 18 photoemission values from three groups, mostly of simple oxides on GaN. A change of insulator within one group's values was 0.63 eV off, against 1.03 eV for predicting no change, but among the metal oxides alone it was hardly better than predicting no change. Barriers for electrons failed the same check (1.6 eV off, no better than no change), and oxynitrides, the interface's own dipole and the other properties are unchecked.", "properties": {"barrier for holes": {"bar": "missed, with an error in a change of 0.63 eV, where 0.5 was allowed and predicting no change gives 1.03", "least_change_taken_as_resolved": "0.65 eV"}}, "failed": {"barrier for electrons": "an error in a change of 1.63 eV, against a bar of 0.50 and 1.60 for predicting no change"}}, "known_limit": "Against 12 measured cases on GaN and SiC, ten of this method's conduction edges were within about 0.8 eV, as often high as low. MgO's was about 3 eV too low, and that of an oxide of Al and Ti 1.5 eV too high. So a change in the barrier for electrons between insulators was no better than predicting none.", "caveats": ["By our own rule, a cell is partly crystallised if its cations' strongest Bragg peak is over half a perfect crystal's. Glassy ones have 0.15 to 0.4 of it, and some lie between.", "The hybrid's gaps of these glasses can miss those of real films by about 2 eV either way. Silica's is 9.9 eV against a measured 8.9 (Afanas'ev and Stesmans, 2000), and MgO's barriers on GaN are 2.3 eV for holes and 0.1 for electrons, against a measured 1.2 and 2.8 (Supardan and colleagues, 2019)."], "quench_ps": 13.8, "partly_crystallised": false, "strongest_bragg_peak_of_the_cations": 0.289, "barriers_ev": {"electrons": -0.272, "holes": 1.523}, "r2scan_gap_at_one_k_point_ev": 1.719, "largest_force_left_ev_angstrom": 0.112, "structure_from_learned_potential": {"lattice_angstrom": [[9.228, 5.328, 0.0], [-9.228, 5.328, 0.0], [0.0, 0.0, 44.171]], "sites_fractional": [["Si", 0.9983, 0.503, 0.6201], ["Si", 0.1651, 0.8393, 0.6211], ["Si", 0.0003, 0.0018, 0.6204], ["Si", 0.1657, 0.3379, 0.6204], ["Si", 0.3356, 0.6752, 0.6204], ["Si", 0.3371, 0.1739, 0.6205], ["Si", 0.5028, 0.5046, 0.6204], ["Si", 0.666, 0.8378, 0.6188], ["Si", 0.5024, 0.0045, 0.6198], ["Si", 0.6683, 0.3417, 0.6207], ["Si", 0.8343, 0.672, 0.6196], ["Si", 0.838, 0.1745, 0.6214], ["C", 0.1663, 0.6713, 0.6072], ["C", 0.3341, 0.0045, 0.607], ["C", 0.1677, 0.1706, 0.6069], ["C", 0.3351, 0.5052, 0.6074], ["C", 0.501, 0.8383, 0.6049], ["C", 0.5018, 0.3387, 0.6057], ["C", 0.6669, 0.6708, 0.6057], ["C", 0.8346, 0.0053, 0.6068], ["C", 0.6694, 0.1734, 0.6073], ["C", 0.8341, 0.5047, 0.6056], ["C", 0.0004, 0.837, 0.6053], ["C", 0.0013, 0.3388, 0.6055], ["Si", 0.1663, 0.6674, 0.5639], ["Si", 0.3332, 0.0006, 0.5638], ["Si", 0.1668, 0.1672, 0.5638], ["Si", 0.3337, 0.5009, 0.5639], ["Si", 0.5001, 0.834, 0.5629], ["Si", 0.5004, 0.3342, 0.5633], ["Si", 0.6666, 0.667, 0.5632], ["Si", 0.8336, 0.0011, 0.5637], ["Si", 0.6674, 0.1681, 0.564], ["Si", 0.8334, 0.5006, 0.5633], ["Si", 0.0001, 0.8338, 0.5632], ["Si", 1.0, 0.3342, 0.5633], ["C", 0.1667, 0.5, 0.5493], ["C", 0.3333, 0.8333, 0.5493], ["C", 0.1667, 1.0, 0.5493], ["C", 0.3333, 0.3333, 0.5493], ["C", 0.5, 0.6667, 0.5493], ["C", 0.5, 0.1667, 0.5493], ["C", 0.6667, 0.5, 0.5493], ["C", 0.8333, 0.8333, 0.5493], ["C", 0.6667, 1.0, 0.5493], ["C", 0.8333, 0.3333, 0.5493], ["C", 0.0, 0.6667, 0.5493], ["C", 0.0, 0.1667, 0.5493], ["Si", 0.1667, 0.5, 0.5064], ["Si", 0.3333, 0.8333, 0.5064], ["Si", 0.1667, 1.0, 0.5064], ["Si", 0.3333, 0.3333, 0.5064], ["Si", 0.5, 0.6667, 0.5064], ["Si", 0.5, 0.1667, 0.5064], ["Si", 0.6667, 0.5, 0.5064], ["Si", 0.8333, 0.8333, 0.5064], ["Si", 0.6667, 1.0, 0.5064], ["Si", 0.8333, 0.3333, 0.5064], ["Si", 0.0, 0.6667, 0.5064], ["Si", 0.0, 0.1667, 0.5064], ["C", 0.1667, 0.6667, 0.4921], ["C", 0.3333, 0.0, 0.4921], ["C", 0.1667, 0.1667, 0.4921], ["C", 0.3333, 0.5, 0.4921], ["C", 0.5, 0.8333, 0.4921], ["C", 0.5, 0.3333, 0.4921], ["C", 0.6667, 0.6667, 0.4921], ["C", 0.8333, 0.0, 0.4921], ["C", 0.6667, 0.1667, 0.4921], ["C", 0.8333, 0.5, 0.4921], ["C", 0.0, 0.8333, 0.4921], ["C", 0.0, 0.3333, 0.4921], ["Si", 0.1667, 0.6667, 0.4494], ["Si", 0.3333, 0.0, 0.4494], ["Si", 0.1667, 0.1667, 0.4494], ["Si", 0.3333, 0.5, 0.4494], ["Si", 0.5, 0.8333, 0.4494], ["Si", 0.5, 0.3333, 0.4494], ["Si", 0.6667, 0.6667, 0.4494], ["Si", 0.8333, 0.0, 0.4494], ["Si", 0.6667, 0.1667, 0.4494], ["Si", 0.8333, 0.5, 0.4494], ["Si", 0.0, 0.8333, 0.4494], ["Si", 0.0, 0.3333, 0.4494], ["C", 1.0, 0.5, 0.4353], ["C", 0.1667, 0.8333, 0.4353], ["C", 0.0, 0.0, 0.4353], ["C", 0.1667, 0.3333, 0.4353], ["C", 0.3333, 0.6667, 0.4353], ["C", 0.3333, 0.1667, 0.4353], ["C", 0.5, 0.5, 0.4353], ["C", 0.6667, 0.8333, 0.4353], ["C", 0.5, 1.0, 0.4353], ["C", 0.6667, 0.3333, 0.4353], ["C", 0.8333, 0.6667, 0.4353], ["C", 0.8333, 0.1667, 0.4353], ["Si", 1.0, 0.5, 0.3924], ["Si", 0.1667, 0.8333, 0.3924], ["Si", 0.0, 0.0, 0.3924], ["Si", 0.1667, 0.3333, 0.3924], ["Si", 0.3333, 0.6667, 0.3924], ["Si", 0.3333, 0.1667, 0.3924], ["Si", 0.5, 0.5, 0.3924], ["Si", 0.6667, 0.8333, 0.3924], ["Si", 0.5, 1.0, 0.3924], ["Si", 0.6667, 0.3333, 0.3924], ["Si", 0.8333, 0.6667, 0.3924], ["Si", 0.8333, 0.1667, 0.3924], ["C", 0.1667, 0.6667, 0.3781], ["C", 0.3333, 0.0, 0.3781], ["C", 0.1667, 0.1667, 0.3781], ["C", 0.3333, 0.5, 0.3781], ["C", 0.5, 0.8333, 0.3781], ["C", 0.5, 0.3333, 0.3781], ["C", 0.6667, 0.6667, 0.3781], ["C", 0.8333, 0.0, 0.3781], ["C", 0.6667, 0.1667, 0.3781], ["C", 0.8333, 0.5, 0.3781], ["C", 0.0, 0.8333, 0.3781], ["C", 0.0, 0.3333, 0.3781], ["H", 0.1667, 0.6667, 0.3539], ["H", 0.3333, 0.0, 0.3539], ["H", 0.1667, 0.1667, 0.3539], ["H", 0.3333, 0.5, 0.3539], ["H", 0.5, 0.8333, 0.3539], ["H", 0.5, 0.3333, 0.3539], ["H", 0.6667, 0.6667, 0.3539], ["H", 0.8333, 0.0, 0.3539], ["H", 0.6667, 0.1667, 0.3539], ["H", 0.8333, 0.5, 0.3539], ["H", 0.0, 0.8333, 0.3539], ["H", 0.0, 0.3333, 0.3539], ["Si", 0.9994, 0.5013, 0.9998], ["Si", 0.1669, 0.8329, 0.0004], ["Si", 0.0047, 0.0019, 0.9991], ["Si", 0.17, 0.3374, 0.9989], ["Si", 0.336, 0.6681, 0.0009], ["Si", 0.3355, 0.1676, 0.0002], ["Si", 0.502, 0.5046, 0.001], ["Si", 0.6719, 0.8362, 0.0006], ["Si", 0.4983, 0.9954, 0.9988], ["Si", 0.6662, 0.3347, 0.9986], ["Si", 0.8359, 0.6682, 0.0002], ["Si", 0.8343, 0.1678, 0.9984], ["C", 0.1676, 0.6672, 0.0141], ["C", 0.3342, 0.9996, 0.0139], ["C", 0.1689, 0.1699, 0.0133], ["C", 0.3338, 0.501, 0.0149], ["C", 0.5033, 0.834, 0.0143], ["C", 0.5004, 0.3354, 0.0137], ["C", 0.6698, 0.6686, 0.0145], ["C", 0.838, 0.0031, 0.0138], ["C", 0.665, 0.1655, 0.0131], ["C", 0.8332, 0.5003, 0.0141], ["C", 0.0023, 0.8348, 0.0146], ["C", 0.002, 0.3352, 0.0129], ["Si", 0.1665, 0.6666, 0.057], ["Si", 0.3337, 0.0, 0.0569], ["Si", 0.1668, 0.1674, 0.0566], ["Si", 0.333, 0.4998, 0.0572], ["Si", 0.5009, 0.8339, 0.057], ["Si", 0.5001, 0.3335, 0.0568], ["Si", 0.6674, 0.6671, 0.0572], ["Si", 0.8343, 0.0008, 0.0566], ["Si", 0.6662, 0.1662, 0.0562], ["Si", 0.8332, 0.4998, 0.0568], ["Si", 0.0003, 0.8336, 0.0571], ["Si", 0.0003, 0.3336, 0.0564], ["C", 0.1667, 0.5, 0.0711], ["C", 0.3333, 0.8333, 0.0711], ["C", 0.1667, 1.0, 0.0711], ["C", 0.3333, 0.3333, 0.0711], ["C", 0.5, 0.6667, 0.0711], ["C", 0.5, 0.1667, 0.0711], ["C", 0.6667, 0.5, 0.0711], ["C", 0.8333, 0.8333, 0.0711], ["C", 0.6667, 1.0, 0.0711], ["C", 0.8333, 0.3333, 0.0711], ["C", 0.0, 0.6667, 0.0711], ["C", 0.0, 0.1667, 0.0711], ["Si", 0.1667, 0.5, 0.114], ["Si", 0.3333, 0.8333, 0.114], ["Si", 0.1667, 1.0, 0.114], ["Si", 0.3333, 0.3333, 0.114], ["Si", 0.5, 0.6667, 0.114], ["Si", 0.5, 0.1667, 0.114], ["Si", 0.6667, 0.5, 0.114], ["Si", 0.8333, 0.8333, 0.114], ["Si", 0.6667, 1.0, 0.114], ["Si", 0.8333, 0.3333, 0.114], ["Si", 0.0, 0.6667, 0.114], ["Si", 0.0, 0.1667, 0.114], ["C", 0.1667, 0.6667, 0.1283], ["C", 0.3333, 0.0, 0.1283], ["C", 0.1667, 0.1667, 0.1283], ["C", 0.3333, 0.5, 0.1283], ["C", 0.5, 0.8333, 0.1283], ["C", 0.5, 0.3333, 0.1283], ["C", 0.6667, 0.6667, 0.1283], ["C", 0.8333, 0.0, 0.1283], ["C", 0.6667, 0.1667, 0.1283], ["C", 0.8333, 0.5, 0.1283], ["C", 0.0, 0.8333, 0.1283], ["C", 0.0, 0.3333, 0.1283], ["Si", 0.1667, 0.6667, 0.171], ["Si", 0.3333, 0.0, 0.171], ["Si", 0.1667, 0.1667, 0.171], ["Si", 0.3333, 0.5, 0.171], ["Si", 0.5, 0.8333, 0.171], ["Si", 0.5, 0.3333, 0.171], ["Si", 0.6667, 0.6667, 0.171], ["Si", 0.8333, 0.0, 0.171], ["Si", 0.6667, 0.1667, 0.171], ["Si", 0.8333, 0.5, 0.171], ["Si", 0.0, 0.8333, 0.171], ["Si", 0.0, 0.3333, 0.171], ["C", 1.0, 0.5, 0.1851], ["C", 0.1667, 0.8333, 0.1851], ["C", 0.0, 0.0, 0.1851], ["C", 0.1667, 0.3333, 0.1851], ["C", 0.3333, 0.6667, 0.1851], ["C", 0.3333, 0.1667, 0.1851], ["C", 0.5, 0.5, 0.1851], ["C", 0.6667, 0.8333, 0.1851], ["C", 0.5, 1.0, 0.1851], ["C", 0.6667, 0.3333, 0.1851], ["C", 0.8333, 0.6667, 0.1851], ["C", 0.8333, 0.1667, 0.1851], ["Si", 1.0, 0.5, 0.228], ["Si", 0.1667, 0.8333, 0.228], ["Si", 0.0, 0.0, 0.228], ["Si", 0.1667, 0.3333, 0.228], ["Si", 0.3333, 0.6667, 0.228], ["Si", 0.3333, 0.1667, 0.228], ["Si", 0.5, 0.5, 0.228], ["Si", 0.6667, 0.8333, 0.228], ["Si", 0.5, 1.0, 0.228], ["Si", 0.6667, 0.3333, 0.228], ["Si", 0.8333, 0.6667, 0.228], ["Si", 0.8333, 0.1667, 0.228], ["C", 0.1667, 0.6667, 0.2423], ["C", 0.3333, 0.0, 0.2423], ["C", 0.1667, 0.1667, 0.2423], ["C", 0.3333, 0.5, 0.2423], ["C", 0.5, 0.8333, 0.2423], ["C", 0.5, 0.3333, 0.2423], ["C", 0.6667, 0.6667, 0.2423], ["C", 0.8333, 0.0, 0.2423], ["C", 0.6667, 0.1667, 0.2423], ["C", 0.8333, 0.5, 0.2423], ["C", 0.0, 0.8333, 0.2423], ["C", 0.0, 0.3333, 0.2423], ["H", 0.1667, 0.6667, 0.2665], ["H", 0.3333, 0.0, 0.2665], ["H", 0.1667, 0.1667, 0.2665], ["H", 0.3333, 0.5, 0.2665], ["H", 0.5, 0.8333, 0.2665], ["H", 0.5, 0.3333, 0.2665], ["H", 0.6667, 0.6667, 0.2665], ["H", 0.8333, 0.0, 0.2665], ["H", 0.6667, 0.1667, 0.2665], ["H", 0.8333, 0.5, 0.2665], ["H", 0.0, 0.8333, 0.2665], ["H", 0.0, 0.3333, 0.2665], ["O", 0.3559, 0.6927, 0.7578], ["N", 0.018, 0.9921, 0.9601], ["Ta", 0.9752, 0.6372, 0.9337], ["O", 0.008, 0.3352, 0.8184], ["La", 0.6706, 0.1753, 0.9309], ["O", 0.5489, 0.8927, 0.9092], ["N", 0.5042, 0.6885, 0.7058], ["O", 0.8377, 0.3455, 0.7068], ["O", 0.5162, 0.506, 0.6581], ["O", 0.3179, 0.9588, 0.9145], ["O", 0.8979, 0.025, 0.8525], ["O", 0.9578, 0.7225, 0.8205], ["O", 0.14, 0.0221, 0.714], ["O", 0.0009, 0.9872, 0.6571], ["O", 0.173, 0.4952, 0.7074], ["Ta", 0.8421, 0.5184, 0.6853], ["Ta", 0.3334, 0.8591, 0.7592], ["O", 0.1904, 0.3566, 0.961], ["O", 0.8652, 0.0102, 0.9083], ["Ta", 0.9999, 0.3458, 0.7761], ["N", 0.0128, 0.1967, 0.7166], ["Ta", 0.2171, 0.168, 0.8112], ["Ta", 0.6699, 0.1736, 0.7299], ["O", 0.4847, 0.9737, 0.9616], ["N", 0.0019, 0.5174, 0.772], ["O", 0.1334, 0.9874, 0.8251], ["O", 0.0103, 0.8314, 0.9134], ["O", 0.3482, 0.7021, 0.6569], ["O", 0.2402, 0.7992, 0.7984], ["Ta", 0.5392, 0.6211, 0.8309], ["O", 0.1788, 0.1232, 0.9025], ["O", 0.3923, 0.9915, 0.8527], ["Ta", 0.013, 0.3221, 0.6872], ["Ta", 0.836, 0.8358, 0.9386], ["Ta", 0.6974, 0.9425, 0.8786], ["N", 0.0636, 0.336, 0.8878], ["N", 0.625, 0.8127, 0.8441], ["O", 0.3218, 0.1934, 0.7709], ["O", 0.9934, 0.5145, 0.9625], ["O", 0.4374, 0.4376, 0.9088], ["O", 0.1515, 0.8386, 0.751], ["O", 0.4166, 0.239, 0.8238], ["O", 0.672, 0.3653, 0.6578], ["O", 0.8253, 0.5238, 0.9066], ["O", 0.6429, 0.2213, 0.8167], ["Ta", 0.4736, 0.8465, 0.6859], ["O", 0.9862, 0.6805, 0.7049], ["N", 0.6198, 0.5327, 0.8542], ["O", 0.1521, 0.6888, 0.9123], ["Ta", 0.6725, 0.5554, 0.7555], ["O", 0.6507, 0.6587, 0.7949], ["La", 0.1547, 0.8209, 0.8627], ["Ta", 0.5592, 0.1642, 0.8558], ["O", 0.3584, 0.1984, 0.6573], ["O", 0.8163, 0.2066, 0.7605], ["O", 0.8318, 0.1693, 0.9621], ["O", 0.536, 0.2185, 0.7094], ["N", 0.6942, 0.1138, 0.8715], ["O", 0.1523, 0.85, 0.658], ["O", 0.8375, 0.8342, 0.706], ["O", 0.5054, 0.9936, 0.6565], ["O", 0.0583, 0.1152, 0.7804], ["Ta", 0.14, 0.4417, 0.8504], ["O", 0.6534, 0.8264, 0.6562], ["N", 0.848, 0.6826, 0.961], ["O", 0.4978, 0.521, 0.9641], ["O", 0.6428, 0.0154, 0.709], ["O", 0.9795, 0.4933, 0.6576], ["O", 0.1661, 0.2448, 0.8449], ["Ta", 0.3406, 0.5424, 0.7316], ["O", 0.1167, 0.5979, 0.8509], ["O", 0.8713, 0.7104, 0.7632], ["N", 0.8327, 0.6736, 0.6586], ["Ta", 0.1639, 0.1868, 0.7367], ["N", 0.3416, 0.6681, 0.9621], ["Ta", 0.0375, 0.1515, 0.8825], ["Ta", 0.3472, 0.5049, 0.9381], ["O", 0.1658, 0.8297, 0.9625], ["O", 0.6933, 0.8396, 0.9635], ["Ta", 0.0242, 0.8678, 0.6871], ["Ta", 0.6291, 0.5011, 0.8947], ["O", 0.333, 0.5254, 0.8336], ["O", 0.1524, 0.3396, 0.6571], ["O", 0.4799, 0.515, 0.7551], ["Ta", 0.5131, 0.2181, 0.786], ["O", 0.349, 0.8525, 0.7135], ["N", 0.6708, 0.5244, 0.709], ["O", 0.8614, 0.1923, 0.6579], ["O", 0.3501, 0.6319, 0.9067], ["La", 0.8682, 0.8845, 0.8087], ["Ta", 0.0338, 0.7016, 0.7836], ["Ta", 0.188, 0.0104, 0.936], ["O", 0.6604, 0.3354, 0.9622], ["Ta", 0.3568, 0.7984, 0.9292], ["O", 0.3256, 0.1511, 0.9628], ["Ta", 0.6733, 0.6966, 0.6859], ["Ta", 0.4743, 0.3331, 0.6882], ["N", 0.6553, 0.3761, 0.7643], ["O", 0.1867, 0.3811, 0.7612], ["N", 0.5024, 0.0585, 0.7621], ["O", 0.5738, 0.2886, 0.8885], ["O", 0.7085, 0.708, 0.9063], ["N", 0.3296, 0.3362, 0.7129]]}, "structure_after_r2scan": {"lattice_angstrom": [[9.228, 5.328, 0.0], [-9.228, 5.328, 0.0], [0.0, 0.0, 44.171]], "sites_fractional": [["Si", 0.9962, 0.4994, 0.6201], ["Si", 0.1631, 0.8359, 0.6208], ["Si", 0.9977, 0.9986, 0.6202], ["Si", 0.1627, 0.3342, 0.621], ["Si", 0.3328, 0.6715, 0.6203], ["Si", 0.334, 0.1701, 0.6198], ["Si", 0.4999, 0.5012, 0.62], ["Si", 0.6636, 0.8347, 0.6189], ["Si", 0.5, 0.001, 0.62], ["Si", 0.6654, 0.3377, 0.6202], ["Si", 0.8323, 0.6688, 0.6195], ["Si", 0.8354, 0.1706, 0.6217], ["C", 0.1639, 0.668, 0.6072], ["C", 0.3324, 0.0015, 0.6069], ["C", 0.1651, 0.1679, 0.607], ["C", 0.332, 0.5017, 0.6075], ["C", 0.4989, 0.8352, 0.605], ["C", 0.4993, 0.3355, 0.6055], ["C", 0.665, 0.6681, 0.6058], ["C", 0.8321, 0.0022, 0.6068], ["C", 0.6672, 0.1699, 0.6074], ["C", 0.8322, 0.5017, 0.6057], ["C", 0.9985, 0.8343, 0.6052], ["C", 0.9991, 0.3355, 0.6058], ["Si", 0.1659, 0.6668, 0.5638], ["Si", 0.3329, 0.0, 0.5637], ["Si", 0.1662, 0.1668, 0.5638], ["Si", 0.333, 0.5001, 0.5639], ["Si", 0.4997, 0.8335, 0.563], ["Si", 0.5, 0.3337, 0.5631], ["Si", 0.6663, 0.6667, 0.5632], ["Si", 0.8332, 0.0006, 0.5637], ["Si", 0.6671, 0.1674, 0.564], ["Si", 0.8332, 0.5002, 0.5632], ["Si", 0.9997, 0.8332, 0.5631], ["Si", 0.9997, 0.3336, 0.5634], ["C", 0.1667, 0.5, 0.5493], ["C", 0.3333, 0.8333, 0.5493], ["C", 0.1667, 1.0, 0.5493], ["C", 0.3333, 0.3333, 0.5493], ["C", 0.5, 0.6667, 0.5493], ["C", 0.5, 0.1667, 0.5493], ["C", 0.6667, 0.5, 0.5493], ["C", 0.8333, 0.8333, 0.5493], ["C", 0.6667, 1.0, 0.5493], ["C", 0.8333, 0.3333, 0.5493], ["C", 0.0, 0.6667, 0.5493], ["C", 0.0, 0.1667, 0.5493], ["Si", 0.1667, 0.5, 0.5064], ["Si", 0.3333, 0.8333, 0.5064], ["Si", 0.1667, 1.0, 0.5064], ["Si", 0.3333, 0.3333, 0.5064], ["Si", 0.5, 0.6667, 0.5064], ["Si", 0.5, 0.1667, 0.5064], ["Si", 0.6667, 0.5, 0.5064], ["Si", 0.8333, 0.8333, 0.5064], ["Si", 0.6667, 1.0, 0.5064], ["Si", 0.8333, 0.3333, 0.5064], ["Si", 0.0, 0.6667, 0.5064], ["Si", 0.0, 0.1667, 0.5064], ["C", 0.1667, 0.6667, 0.4921], ["C", 0.3333, 0.0, 0.4921], ["C", 0.1667, 0.1667, 0.4921], ["C", 0.3333, 0.5, 0.4921], ["C", 0.5, 0.8333, 0.4921], ["C", 0.5, 0.3333, 0.4921], ["C", 0.6667, 0.6667, 0.4921], ["C", 0.8333, 0.0, 0.4921], ["C", 0.6667, 0.1667, 0.4921], ["C", 0.8333, 0.5, 0.4921], ["C", 0.0, 0.8333, 0.4921], ["C", 0.0, 0.3333, 0.4921], ["Si", 0.1667, 0.6667, 0.4494], ["Si", 0.3333, 0.0, 0.4494], ["Si", 0.1667, 0.1667, 0.4494], ["Si", 0.3333, 0.5, 0.4494], ["Si", 0.5, 0.8333, 0.4494], ["Si", 0.5, 0.3333, 0.4494], ["Si", 0.6667, 0.6667, 0.4494], ["Si", 0.8333, 0.0, 0.4494], ["Si", 0.6667, 0.1667, 0.4494], ["Si", 0.8333, 0.5, 0.4494], ["Si", 0.0, 0.8333, 0.4494], ["Si", 0.0, 0.3333, 0.4494], ["C", 1.0, 0.5, 0.4353], ["C", 0.1667, 0.8333, 0.4353], ["C", 0.0, 0.0, 0.4353], ["C", 0.1667, 0.3333, 0.4353], ["C", 0.3333, 0.6667, 0.4353], ["C", 0.3333, 0.1667, 0.4353], ["C", 0.5, 0.5, 0.4353], ["C", 0.6667, 0.8333, 0.4353], ["C", 0.5, 1.0, 0.4353], ["C", 0.6667, 0.3333, 0.4353], ["C", 0.8333, 0.6667, 0.4353], ["C", 0.8333, 0.1667, 0.4353], ["Si", 1.0, 0.5, 0.3924], ["Si", 0.1667, 0.8333, 0.3924], ["Si", 0.0, 0.0, 0.3924], ["Si", 0.1667, 0.3333, 0.3924], ["Si", 0.3333, 0.6667, 0.3924], ["Si", 0.3333, 0.1667, 0.3924], ["Si", 0.5, 0.5, 0.3924], ["Si", 0.6667, 0.8333, 0.3924], ["Si", 0.5, 1.0, 0.3924], ["Si", 0.6667, 0.3333, 0.3924], ["Si", 0.8333, 0.6667, 0.3924], ["Si", 0.8333, 0.1667, 0.3924], ["C", 0.1667, 0.6667, 0.3781], ["C", 0.3333, 0.0, 0.3781], ["C", 0.1667, 0.1667, 0.3781], ["C", 0.3333, 0.5, 0.3781], ["C", 0.5, 0.8333, 0.3781], ["C", 0.5, 0.3333, 0.3781], ["C", 0.6667, 0.6667, 0.3781], ["C", 0.8333, 0.0, 0.3781], ["C", 0.6667, 0.1667, 0.3781], ["C", 0.8333, 0.5, 0.3781], ["C", 0.0, 0.8333, 0.3781], ["C", 0.0, 0.3333, 0.3781], ["H", 0.1667, 0.6667, 0.3539], ["H", 0.3333, 0.0, 0.3539], ["H", 0.1667, 0.1667, 0.3539], ["H", 0.3333, 0.5, 0.3539], ["H", 0.5, 0.8333, 0.3539], ["H", 0.5, 0.3333, 0.3539], ["H", 0.6667, 0.6667, 0.3539], ["H", 0.8333, 0.0, 0.3539], ["H", 0.6667, 0.1667, 0.3539], ["H", 0.8333, 0.5, 0.3539], ["H", 0.0, 0.8333, 0.3539], ["H", 0.0, 0.3333, 0.3539], ["Si", 0.999, 0.4979, 0.0006], ["Si", 0.1655, 0.8293, 0.0007], ["Si", 0.0026, 0.9973, 0.9993], ["Si", 0.1688, 0.3334, 0.9997], ["Si", 0.3354, 0.6645, 0.0012], ["Si", 0.3332, 0.1635, 0.0002], ["Si", 0.5018, 0.5017, 0.0016], ["Si", 0.6711, 0.8324, 0.0014], ["Si", 0.4975, 0.9915, 0.999], ["Si", 0.6652, 0.3284, 0.9981], ["Si", 0.8345, 0.6635, 0.0007], ["Si", 0.835, 0.1643, 0.9994], ["C", 0.1672, 0.6645, 0.0144], ["C", 0.3335, 0.9968, 0.0138], ["C", 0.1675, 0.1661, 0.0135], ["C", 0.3333, 0.4977, 0.0153], ["C", 0.5027, 0.8308, 0.0145], ["C", 0.4999, 0.3316, 0.0132], ["C", 0.6693, 0.6655, 0.0151], ["C", 0.8371, 0.9995, 0.0143], ["C", 0.6648, 0.1616, 0.0132], ["C", 0.8315, 0.4955, 0.0141], ["C", 0.0011, 0.8311, 0.0148], ["C", 0.0018, 0.3326, 0.0135], ["Si", 0.1665, 0.6663, 0.0571], ["Si", 0.3335, 0.9995, 0.0568], ["Si", 0.1664, 0.1666, 0.0566], ["Si", 0.3329, 0.4993, 0.0574], ["Si", 0.5008, 0.8333, 0.0571], ["Si", 0.5, 0.3327, 0.0566], ["Si", 0.6674, 0.6666, 0.0574], ["Si", 0.8343, 0.0001, 0.0569], ["Si", 0.6659, 0.1654, 0.0562], ["Si", 0.8326, 0.4989, 0.0568], ["Si", 0.0001, 0.833, 0.0571], ["Si", 0.0004, 0.3332, 0.0566], ["C", 0.1667, 0.5, 0.0711], ["C", 0.3333, 0.8333, 0.0711], ["C", 0.1667, 1.0, 0.0711], ["C", 0.3333, 0.3333, 0.0711], ["C", 0.5, 0.6667, 0.0711], ["C", 0.5, 0.1667, 0.0711], ["C", 0.6667, 0.5, 0.0711], ["C", 0.8333, 0.8333, 0.0711], ["C", 0.6667, 1.0, 0.0711], ["C", 0.8333, 0.3333, 0.0711], ["C", 0.0, 0.6667, 0.0711], ["C", 0.0, 0.1667, 0.0711], ["Si", 0.1667, 0.5, 0.114], ["Si", 0.3333, 0.8333, 0.114], ["Si", 0.1667, 1.0, 0.114], ["Si", 0.3333, 0.3333, 0.114], ["Si", 0.5, 0.6667, 0.114], ["Si", 0.5, 0.1667, 0.114], ["Si", 0.6667, 0.5, 0.114], ["Si", 0.8333, 0.8333, 0.114], ["Si", 0.6667, 1.0, 0.114], ["Si", 0.8333, 0.3333, 0.114], ["Si", 0.0, 0.6667, 0.114], ["Si", 0.0, 0.1667, 0.114], ["C", 0.1667, 0.6667, 0.1283], ["C", 0.3333, 0.0, 0.1283], ["C", 0.1667, 0.1667, 0.1283], ["C", 0.3333, 0.5, 0.1283], ["C", 0.5, 0.8333, 0.1283], ["C", 0.5, 0.3333, 0.1283], ["C", 0.6667, 0.6667, 0.1283], ["C", 0.8333, 0.0, 0.1283], ["C", 0.6667, 0.1667, 0.1283], ["C", 0.8333, 0.5, 0.1283], ["C", 0.0, 0.8333, 0.1283], ["C", 0.0, 0.3333, 0.1283], ["Si", 0.1667, 0.6667, 0.171], ["Si", 0.3333, 0.0, 0.171], ["Si", 0.1667, 0.1667, 0.171], ["Si", 0.3333, 0.5, 0.171], ["Si", 0.5, 0.8333, 0.171], ["Si", 0.5, 0.3333, 0.171], ["Si", 0.6667, 0.6667, 0.171], ["Si", 0.8333, 0.0, 0.171], ["Si", 0.6667, 0.1667, 0.171], ["Si", 0.8333, 0.5, 0.171], ["Si", 0.0, 0.8333, 0.171], ["Si", 0.0, 0.3333, 0.171], ["C", 1.0, 0.5, 0.1851], ["C", 0.1667, 0.8333, 0.1851], ["C", 0.0, 0.0, 0.1851], ["C", 0.1667, 0.3333, 0.1851], ["C", 0.3333, 0.6667, 0.1851], ["C", 0.3333, 0.1667, 0.1851], ["C", 0.5, 0.5, 0.1851], ["C", 0.6667, 0.8333, 0.1851], ["C", 0.5, 1.0, 0.1851], ["C", 0.6667, 0.3333, 0.1851], ["C", 0.8333, 0.6667, 0.1851], ["C", 0.8333, 0.1667, 0.1851], ["Si", 1.0, 0.5, 0.228], ["Si", 0.1667, 0.8333, 0.228], ["Si", 0.0, 0.0, 0.228], ["Si", 0.1667, 0.3333, 0.228], ["Si", 0.3333, 0.6667, 0.228], ["Si", 0.3333, 0.1667, 0.228], ["Si", 0.5, 0.5, 0.228], ["Si", 0.6667, 0.8333, 0.228], ["Si", 0.5, 1.0, 0.228], ["Si", 0.6667, 0.3333, 0.228], ["Si", 0.8333, 0.6667, 0.228], ["Si", 0.8333, 0.1667, 0.228], ["C", 0.1667, 0.6667, 0.2423], ["C", 0.3333, 0.0, 0.2423], ["C", 0.1667, 0.1667, 0.2423], ["C", 0.3333, 0.5, 0.2423], ["C", 0.5, 0.8333, 0.2423], ["C", 0.5, 0.3333, 0.2423], ["C", 0.6667, 0.6667, 0.2423], ["C", 0.8333, 0.0, 0.2423], ["C", 0.6667, 0.1667, 0.2423], ["C", 0.8333, 0.5, 0.2423], ["C", 0.0, 0.8333, 0.2423], ["C", 0.0, 0.3333, 0.2423], ["H", 0.1667, 0.6667, 0.2665], ["H", 0.3333, 0.0, 0.2665], ["H", 0.1667, 0.1667, 0.2665], ["H", 0.3333, 0.5, 0.2665], ["H", 0.5, 0.8333, 0.2665], ["H", 0.5, 0.3333, 0.2665], ["H", 0.6667, 0.6667, 0.2665], ["H", 0.8333, 0.0, 0.2665], ["H", 0.6667, 0.1667, 0.2665], ["H", 0.8333, 0.5, 0.2665], ["H", 0.0, 0.8333, 0.2665], ["H", 0.0, 0.3333, 0.2665], ["O", 0.3553, 0.685, 0.7584], ["N", 0.011, 0.9817, 0.9602], ["Ta", 0.9763, 0.6312, 0.9345], ["O", 0.0004, 0.318, 0.8142], ["La", 0.6778, 0.154, 0.9311], ["O", 0.5393, 0.8696, 0.9093], ["N", 0.5002, 0.6829, 0.7055], ["O", 0.8294, 0.3387, 0.707], ["O", 0.5127, 0.5011, 0.6578], ["O", 0.3149, 0.9505, 0.9148], ["O", 0.8755, 0.9703, 0.8545], ["O", 0.9501, 0.6982, 0.8205], ["O", 0.1269, 0.0134, 0.7127], ["O", 0.9949, 0.9815, 0.6569], ["O", 0.1686, 0.4928, 0.7077], ["Ta", 0.8351, 0.5098, 0.6852], ["Ta", 0.3245, 0.8468, 0.7586], ["O", 0.1874, 0.3491, 0.9618], ["O", 0.8422, 0.9903, 0.9089], ["Ta", 0.9949, 0.3215, 0.7715], ["N", 0.0051, 0.2063, 0.7203], ["Ta", 0.1867, 0.1556, 0.8077], ["Ta", 0.6554, 0.1635, 0.7313], ["O", 0.4837, 0.9664, 0.9617], ["N", 0.9996, 0.4985, 0.7699], ["O", 0.1235, 0.9731, 0.8197], ["O", 0.0052, 0.822, 0.9138], ["O", 0.342, 0.6948, 0.6569], ["O", 0.23, 0.7775, 0.7982], ["Ta", 0.5165, 0.5546, 0.832], ["O", 0.1643, 0.1137, 0.9034], ["O", 0.3705, 0.0006, 0.8516], ["Ta", 0.0055, 0.3182, 0.6874], ["Ta", 0.8317, 0.8255, 0.939], ["Ta", 0.6774, 0.8929, 0.8769], ["N", 0.0254, 0.3033, 0.8859], ["N", 0.6051, 0.7519, 0.8441], ["O", 0.2895, 0.1546, 0.7675], ["O", 0.9949, 0.51, 0.9633], ["O", 0.4349, 0.4161, 0.9119], ["O", 0.1402, 0.821, 0.751], ["O", 0.3953, 0.285, 0.8148], ["O", 0.6665, 0.3596, 0.6574], ["O", 0.8279, 0.5124, 0.9081], ["O", 0.613, 0.2256, 0.8182], ["Ta", 0.4684, 0.8393, 0.6855], ["O", 0.9792, 0.6708, 0.705], ["N", 0.6112, 0.4913, 0.8578], ["O", 0.1497, 0.68, 0.9119], ["Ta", 0.6681, 0.5379, 0.7547], ["O", 0.6417, 0.5995, 0.7978], ["La", 0.1439, 0.802, 0.8602], ["Ta", 0.5552, 0.146, 0.8573], ["O", 0.3514, 0.1903, 0.6568], ["O", 0.7981, 0.1915, 0.7612], ["O", 0.8386, 0.1639, 0.9632], ["O", 0.5246, 0.2063, 0.7079], ["N", 0.6675, 0.0591, 0.8655], ["O", 0.1479, 0.8428, 0.6578], ["O", 0.8294, 0.8234, 0.7062], ["O", 0.5015, 0.9888, 0.6567], ["O", 0.0332, 0.114, 0.779], ["Ta", 0.1159, 0.4121, 0.8493], ["O", 0.6492, 0.8224, 0.6564], ["N", 0.8438, 0.673, 0.9615], ["O", 0.5004, 0.52, 0.9648], ["O", 0.6315, 0.0052, 0.7106], ["O", 0.9759, 0.4861, 0.6578], ["O", 0.1297, 0.2057, 0.8448], ["Ta", 0.3346, 0.5361, 0.7314], ["O", 0.1043, 0.5756, 0.8506], ["O", 0.8622, 0.6939, 0.7636], ["N", 0.8321, 0.6704, 0.6587], ["Ta", 0.1634, 0.1805, 0.7348], ["N", 0.3405, 0.6613, 0.9624], ["Ta", 0.0139, 0.1237, 0.8829], ["Ta", 0.3455, 0.4943, 0.9391], ["O", 0.1619, 0.8224, 0.9626], ["O", 0.693, 0.8328, 0.9641], ["Ta", 0.0141, 0.8555, 0.6857], ["Ta", 0.6269, 0.4786, 0.8987], ["O", 0.3144, 0.4877, 0.839], ["O", 0.1465, 0.3323, 0.6579], ["O", 0.4863, 0.5188, 0.7534], ["Ta", 0.4913, 0.2118, 0.7853], ["O", 0.3406, 0.8397, 0.7133], ["N", 0.6642, 0.513, 0.7077], ["O", 0.8558, 0.1848, 0.6584], ["O", 0.3383, 0.6105, 0.9075], ["La", 0.8411, 0.8395, 0.8096], ["Ta", 0.0281, 0.6799, 0.7828], ["Ta", 0.1844, 0.0018, 0.9356], ["O", 0.6596, 0.3182, 0.9616], ["Ta", 0.3518, 0.7863, 0.9292], ["O", 0.3174, 0.1426, 0.9627], ["Ta", 0.6662, 0.6882, 0.6855], ["Ta", 0.4703, 0.3246, 0.6868], ["N", 0.6393, 0.3502, 0.7611], ["O", 0.1989, 0.3749, 0.7613], ["N", 0.4873, 0.0475, 0.7632], ["O", 0.585, 0.2654, 0.8919], ["O", 0.701, 0.6915, 0.906], ["N", 0.3261, 0.3304, 0.712]]}, "definitions": "The barrier for holes is the channel's valence edge less the insulator's, and that for electrons is the insulator's conduction edge less the channel's. By our own rule, the glass's valence edge passes over one filled level for every 20 anions, which in oxides usually puts it 0.2 to 0.7 eV under the highest, and with nitrogen can put it further. Its conduction edge passes over up to as many empty levels that are spread over fewer than ten atoms.", "run_times": ["r²SCAN and HSE06 on the channel's crystal (8 atoms): 8 s on 16 vCPUs (Intel Xeon).", "melt, quench and vibrations of the glass with PET-MAD, 6 runs (99 atoms): 1,148 to 2,768 s each on 4 vCPUs (AMD EPYC, Intel Xeon).", "r²SCAN relaxation of the glass in the DFT code, 6 runs (99 atoms): 206 to 653 s each on 16 vCPUs (AMD EPYC, Intel Xeon).", "levels of the glass in the DFT code, once with HSE06 and twice with dielectric-dependent PBE0, 6 runs (99 atoms): 255 to 843 s each on 16 vCPUs (AMD EPYC).", "melt and quench of the insulator on the channel with PET-MAD, 10 runs (271 atoms): 678 to 1,965 s each on 16 vCPUs (AMD EPYC, Intel Xeon).", "r²SCAN relaxation of the stack in the DFT code, 10 runs (367 atoms): 216 to 543 s each on 16 vCPUs (AMD EPYC, Intel Xeon)."]}